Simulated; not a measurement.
{"formula": "ZnS", "space_group": "P3m1", "property": "band gap", "method": {"name": "HSE06, without phonons or spin–orbit coupling, but for the values that name the coupling", "program": "dft", "known_error": "In our tests on 150 semiconductors to which it gave 1 to 4 eV, HSE06 missed the measured gap by 0.3 eV on average, and was up to about 1 eV too narrow in ionic ones."}, "structure": {"cell": {"a": 3.809, "c": 49.843}, "sites": [["Zn", "1a", 0, 0, 0], ["Zn", "1a", 0, 0, 0.125], ["Zn", "1a", 0, 0, 0.2501], ["Zn", "1a", 0, 0, 0.3751], ["Zn", "1a", 0, 0, 0.625], ["Zn", "1a", 0, 0, 0.7501], ["Zn", "1b", "1/3", "2/3", 0.0625], ["Zn", "1b", "1/3", "2/3", 0.3126], ["Zn", "1b", "1/3", "2/3", 0.5001], ["Zn", "1b", "1/3", "2/3", 0.6876], ["Zn", "1b", "1/3", "2/3", 0.8751], ["Zn", "1c", "2/3", "1/3", 0.1876], ["Zn", "1c", "2/3", "1/3", 0.4376], ["Zn", "1c", "2/3", "1/3", 0.5626], ["Zn", "1c", "2/3", "1/3", 0.8125], ["Zn", "1c", "2/3", "1/3", 0.9376], ["S", "1a", 0, 0, 0.0782], ["S", "1a", 0, 0, 0.2033], ["S", "1a", 0, 0, 0.3283], ["S", "1a", 0, 0, 0.5782], ["S", "1a", 0, 0, 0.7033], ["S", "1a", 0, 0, 0.9532], ["S", "1b", "1/3", "2/3", 0.0156], ["S", "1b", "1/3", "2/3", 0.2657], ["S", "1b", "1/3", "2/3", 0.4532], ["S", "1b", "1/3", "2/3", 0.6407], ["S", "1b", "1/3", "2/3", 0.8282], ["S", "1c", "2/3", "1/3", 0.1407], ["S", "1c", "2/3", "1/3", 0.3908], ["S", "1c", "2/3", "1/3", 0.5158], ["S", "1c", "2/3", "1/3", 0.7657], ["S", "1c", "2/3", "1/3", 0.8908]], "relaxed_in": "r²SCAN", "starting_structure": "a calculated one from the Materials Project"}, "values": {"band_gap_eV": 3.4, "gap_type": "direct", "valence_top_at": "Γ", "conduction_bottom_at": "Γ", "least_direct_gap_eV": 3.4, "band_gap_with_spin_orbit_eV": 3.38}, "measured": ["Measured on ZnS (zincblende, F-43m): band gap 3.54 eV (300 K, direct).", "Measured on ZnS (sphalerite, F-43m): band gap 3.6 eV (at Γ).", "Measured on ZnS (F-43m): band gap 3.7 eV (295 K, optical transmission).", "Measured on ZnS (β, F-43m): band gap 3.6 eV (0 K).", "Measured on ZnS (phase not stated): band gap 3.7 eV (bulk).", "Measured on ZnS (sphalerite, F-43m): band gap 3.6 eV."], "ground_state": {"method": "r²SCAN", "program": "dft", "energy_above_hull_meV_per_atom": 0, "band_gap_eV": 2.73, "magnetic_order": "none"}, "notes_on_the_results": {"notes": ["The gap with spin–orbit coupling is HSE06's, less the 0.02 eV that the coupling takes from the gap in r²SCAN on this structure."]}, "run_times": {"this_property": ["HSE06 single point with band energies (32 atoms, 36 k-points, bands at 1 k-point): 63 s on 32 vCPUs (AMD EPYC).", "r²SCAN+SOC single point with band energies (32 atoms, 36 k-points, with a search for the band edges over many further k-points): 2.5 min on 16 vCPUs (AMD EPYC).", "Together these used 74 vCPU-minutes.", "Of these, the runs added for a study of the band edges with spin–orbit coupling (methods run: r²SCAN+SOC) used 40 vCPU-minutes.", "A calculation may also rest on runs that weren't added for it."]}}